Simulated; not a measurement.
{"formula": "Hf3NiRh2Ga3", "space_group": "P-62m", "property": "optical response and colour of a metal", "method": {"name": "r²SCAN", "program": "dft", "known_error": "In our tests on 21 metals, its reflectance near 633 nm missed the measured one by 4 percentage points in the median, but by 19 to 28 in copper, TiN and AuAl₂, and in an earlier test by 38 in VN."}, "notes": ["The spectrum is that of independent particles, without local fields or spin–orbit coupling. The free electrons' damping isn't calculated, but taken as 0.1 eV. The transitions between bands are smeared by 0.1 eV, and their lifetimes, which would smooth peaks and dips, are left out.", "A reflectance is a flat surface's at normal incidence, and the colour is that of its mirror reflection in daylight. They and ε are means over polarisations. The film is free-standing and has that mean ε, and the sunlight is AM1.5G. The sphere is far smaller than the wavelength, and a value for a range is a mean over photon energy. The dip is the lowest clear local minimum from 390 to 750 nm, and its place is only rough.", "The lowest plasmon is taken as the first energy at which ε₁ rises through zero with an ε₂ under 2, or under 5 if that zero is sharp. The strongest peak of energy loss can lie far higher. Over 8 eV ε₁ often grazes zero, so the plasmon can be many eV wide, and another zero could have counted. Its energy hasn't been tested against measurement."], "structure": {"cell": {"a": 7.198, "c": 3.226}, "sites": [["Hf", "3f", 0.3904, 0, 0], ["Ni", "1a", 0, 0, 0], ["Rh", "2d", "1/3", "2/3", 0.5], ["Ga", "3g", 0.7381, 0, 0.5]], "relaxed_in": "r²SCAN", "starting_structure": "a calculated one from the Open Quantum Materials Database"}, "values": {"unscreened_plasma_energy_of_free_electrons_eV": 2.63, "least_unscreened_plasma_energy_over_polarisations_eV": 1.42, "polarisation_of_plasmon_and_onset": "along c", "lowest_plasmon_eV": 17.52, "interband_onset_eV": null, "reflectance_percent": {"450 nm": 52, "550 nm": 49, "633 nm": 51, "650 nm": 51}, "permittivity_at_633_nm": {"ε1": 9.0, "ε2": 22}, "dip_in_reflectance": {"wavelength_nm": 530, "reflectance_percent": 49}, "interband_ε2": {"0.5 eV": 26, "0.75 eV": 25, "1 eV": 16, "1.25 eV": 29, "1.5 eV": 29, "2 eV": 22, "3 eV": 18, "5 eV": 13}, "colour_CIELAB": {"L*": 76, "a*": 3, "b*": -2, "C*": 3}, "sunlight_absorbed_by_an_opaque_piece_percent": 46, "daylight_through_a_10_nm_film_percent": 21, "width_of_hyperbolic_range_eV": 0.18, "absorption_of_a_small_sphere_in_water_um2_per_um3": {"400 to 700 nm": 11, "700 to 1350 nm": 4.1}, "mean_interband_ε2_from_800_to_2500_nm": 25}, "ground_state": {"method": "r²SCAN", "program": "dft", "energy_above_hull_meV_per_atom": 0, "magnetic_order": "none"}, "notes_on_the_results": {"notes": ["The free electrons' plasma energy is 2.63 eV (1.4 across c and 4.1 along c). The plasmon is given for light polarised along c, where the crystal conducts best. That polarisation's ε₁ first rises through zero at 1.13 eV, but with an ε₂ of 11 that is too damped to count as a plasmon. The lowest zero that is sharp, or has little loss, is the plasmon at 17.52 eV.", "Up to 8 eV, the mean ε₂ of the transitions between bands has a local peak of 32 at 1.4 eV. For light polarised along c, the ε₂ of the transitions between bands is already over 1 at 0.3 eV, the lowest energy that is looked at, so no onset is given. A clear window, in which it stays under 1 just above the plasmon, is looked for only where the plasmon lies under 5 eV.", "The absorption of a small sphere of it in water has no strong, clear peak between 0.5 and 5 eV, but rises to 39 μm² per μm³ by 5 eV. The sphere's plasmon needs ε₁ near −3.5 and a small ε₂.", "From 0.82 eV to 1.00 eV the crystal is hyperbolic: ε₁ is negative for one polarisation and positive for another, and in both larger in size than ε₂. The loss matters least at 0.92 eV, where ε is 34 + 16i across c and −23 + 19i along c. Its lower end is set by the negative ε₁, and just beyond it ε is −35 + 36i along c. Its upper end is set by the negative ε₁, and just beyond it ε is −12 + 13i along c."]}, "run_times": {"this_property": ["r²SCAN single point with independent-particle optics (9 atoms, 504 k-points, 161 bands, k·p interpolation between the k-points): 2.4 min on 4 vCPUs (AMD EPYC)."]}}